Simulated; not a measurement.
{"formula": "Y2Ni4IrAs3", "space_group": "P-4m2", "property": "Bader charges", "method": {"name": "r²SCAN, with Bader's analysis of the density", "program": "our DFT code", "known_error": "In our tests on over 100 crystals, our DFT code's and VASP's mean charges of an element differed by 0.01 e in the median, and by about 0.3 e at most, in perchlorates, where our DFT code's match a calculation with all the electrons."}, "notes": ["Sites are numbered by element in the order of the structure's list, and are given only where an element's atoms differ by 0.05 e or more.", "A Bader charge is not an oxidation state: in a salt it's usually smaller, and in an alloy it also counts how the atoms share the space.", "Our own script averages the atoms' charges, and gives any maximum of the density on a bond between two like atoms of a non-metal or metalloid to those atoms.", "Electrons between the atoms, as in an electride, count as an atom's unless the density has a maximum there.", "The values leave out spin–orbit coupling."], "values": {"mean_charges_e": {"Y": 1.77, "Ni": -0.19, "Ir": -0.86, "As": -0.64}, "charges_of_unlike_sites_e": {"Ni1": -0.11, "Ni2": -0.1, "Ni3": -0.27, "As1": -0.35, "As2": -0.79}, "mean_basin_volumes_Å3": {"Y": 14.6, "Ni": 13.0, "Ir": 20.3, "As": 18.5}}, "structure": {"cell": {"a": 3.964, "c": 9.977}, "sites": [["Y", "2g", 0, 0.5, 0.2478], ["Ni", "1a", 0, 0, 0], ["Ni", "1b", 0.5, 0.5, 0], ["Ni", "2g", 0, 0.5, 0.643], ["Ir", "1c", 0.5, 0.5, 0.5], ["As", "1d", 0, 0, 0.5], ["As", "2g", 0, 0.5, 0.8712]], "relaxed_in": "r²SCAN", "starting_structure": "a calculated one from the Alexandria database"}, "ground_state": {"method": "r²SCAN", "program": "our DFT code", "energy_above_hull_meV_per_atom": 113, "magnetic_order": "none"}, "run_times": {"this_property": ["Our DFT code, r²SCAN single point with Bader charges (10 atoms, 588 k-points): 86 s on 4 vCPUs (Intel Xeon)."]}}